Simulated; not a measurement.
{"formula": "KAg2CuCl6", "space_group": "P1", "property": "Bader charges", "method": {"name": "r²SCAN+U+rVV10 (U = 3 eV on Cu), with Bader's analysis of the density", "program": "our DFT code", "known_error": "In our tests on over 100 crystals, our DFT code's and VASP's mean charges of an element differed by 0.01 e in the median, and by about 0.3 e at most, in perchlorates, where our DFT code's match a calculation with all the electrons."}, "notes": ["Sites are numbered by element in the order of the structure's list, and are given only where an element's atoms differ by 0.05 e or more.", "A Bader charge is not an oxidation state: in a salt it's usually smaller, and in an alloy it also counts how the atoms share the space.", "Our own script averages the atoms' charges, and gives any maximum of the density on a bond between two like atoms of a non-metal or metalloid to those atoms.", "Electrons between the atoms, as in an electride, count as an atom's unless the density has a maximum there.", "The remaining notes are on the crystal's structure and ground state.", "r²SCAN+U+rVV10 can choose the wrong magnetic order, or give one to a crystal that really has none."], "caution": "The crystal's structure or ground state is in some doubt; see the notes after the results.", "values": {"mean_charges_e": {"K": 0.87, "Ag": 0.74, "Cu": 1.01, "Cl": -0.56}, "charges_of_unlike_sites_e": {"Cl1": -0.57, "Cl2": -0.58, "Cl3": -0.6, "Cl4": -0.54, "Cl5": -0.52, "Cl6": -0.55}, "mean_basin_volumes_Å3": {"K": 21.0, "Ag": 18.4, "Cu": 12.4, "Cl": 28.4}}, "structure": {"cell": {"a": 6.719, "b": 6.565, "c": 6.836, "alpha": 60.59, "beta": 88.47, "gamma": 69.11}, "sites": [["K", "1a", 0, 0, 0], ["Ag", "1a", 0.3087, 0.4404, 0.7781], ["Ag", "1a", 0.799, 0.4262, 0.3308], ["Cu", "1a", 0.4446, 0.0959, 0.3698], ["Cl", "1a", 0.0662, 0.4807, 0.0706], ["Cl", "1a", 0.2391, 0.9276, 0.6112], ["Cl", "1a", 0.4558, 0.8849, 0.184], ["Cl", "1a", 0.5779, 0.197, 0.6102], ["Cl", "1a", 0.6074, 0.3331, 0.0924], ["Cl", "1a", 0.9613, 0.5514, 0.5493]], "relaxed_in": "r²SCAN+U+rVV10 (U = 3 eV on Cu)", "starting_structure": "a calculated one from the Alexandria database"}, "ground_state": {"method": "r²SCAN+U+rVV10", "program": "our DFT code", "energy_above_hull_meV_per_atom": 53, "magnetic_order": "ferromagnetic", "kind_of_order_is_decided_in_this_method": false}, "notes_on_the_results": {"notes": ["The remaining notes are on the crystal's structure and ground state.", "The magnetic order is undecided, since the lowest states are too close to rank with confidence.", "The crystal comes out as a metal with its U, which suits insulators: a U favours moments, and an order of charges or orbitals that would open a gap can be missed."]}, "run_times": {"this_property": ["Our DFT code, r²SCAN+U+rVV10 single point with Bader charges (10 atoms, 384 k-points, spin-polarised): 3.4 min on 16 vCPUs (Intel Xeon)."]}}